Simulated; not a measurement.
{"formula": "K3YPu2O9", "space_group": "P-3m1", "property": "effective masses", "method": {"name": "r²SCAN without spin–orbit coupling or phonons, as the bare bands' conductivity masses, averaged over each edge's carriers at 300 K", "program": "The DFT code and BoltzTraP2 26.3.1"}, "notes": ["A carrier's mass is the harmonic mean over directions.", "The distance to the next band is the least at one k-point, among the states within 0.1 eV of the edge.", "A density-of-states mass is that of one band with both spins which would hold as many carriers.", "The moments are held in their order, which a real crystal may have lost at 300 K. Another order, even of nearly the same energy, can halve or double a heavy mass.", "In reality an actinide's 5f bands are much changed by spin–orbit coupling and by correlation, which are left out, so the figures for any edge that is made of them are only a rough guide.", "The remaining notes are on the crystal's structure and ground state.", "A partly filled 5f shell has several states in r²SCAN, and a calculation can end in one that is up to 0.1 eV per atom above the lowest, with another gap and another ranking of the magnetic orders.", "r²SCAN puts the filled 5f levels of plutonium too high and the empty ones too low, so the real gap may be much wider than r²SCAN's, as it was by 1.5 to 2 eV in our tests of three dioxides.", "With spin–orbit coupling a gap in r²SCAN is usually too narrow, so it needn't be nearer the real one than the gap without.", "r²SCAN can choose the wrong magnetic order, or give one to a crystal that really has none."], "caution": "Some of these results are doubtful; see the notes after them.", "values": {"electron_mass_mₑ": 18, "electron_masses_by_direction_mₑ": {"in the ab plane": 19, "along c": 16}, "electron_density_of_states_mass_mₑ": 18, "effective_density_of_conduction_states_at_300_K_per_cm3": 1.9e+21, "conduction_bottom_at": "H", "distance_to_the_next_conduction_band_of_its_spin_eV": 0.0, "distance_to_the_conduction_bottom_of_the_other_spin_eV": 0.04, "hole_mass_mₑ": 12, "hole_masses_by_direction_mₑ": {"in the ab plane": 14, "along c": 8.5}, "hole_density_of_states_mass_mₑ": 8.4, "effective_density_of_valence_states_at_300_K_per_cm3": 6.1e+20, "valence_top_at": "M", "distance_to_the_next_valence_band_of_its_spin_eV": 0.02, "distance_to_the_valence_top_of_the_other_spin_eV": 1.11}, "structure": {"cell": {"a": 6.024, "c": 7.38}, "sites": [["K", "1a", 0, 0, 0], ["K", "2d", "1/3", "2/3", 0.337], ["Y", "1b", 0, 0, 0.5], ["Pu", "2d", "1/3", "2/3", 0.8319], ["O", "3e", 0.5, 0, 0], ["O", "6i", 0.1749, 0.8251, 0.6776]], "relaxed_in": "r²SCAN", "starting_structure": "a calculated one from the Alexandria database"}, "ground_state": {"method": "r²SCAN", "program": "dft", "energy_above_hull_meV_per_atom": 44, "magnetic_order": "ferrimagnetic"}, "notes_on_the_results": {"notes": ["HSE06 puts the conduction bottom at M, so the electrons' masses may differ from these.", "The gap of these bands, 0.91 eV, is well under HSE06's, 2.37, so their edges may be other states than the real ones, or have other shapes.", "The remaining notes are on the crystal's structure and ground state.", "The ground state's moments on plutonium are the spins alone, without the orbital moments that spin–orbit coupling brings. The real moments on plutonium, and their order, may be quite different, or they may vanish.", "In its magnetic order, a distortion shifts atoms by up to 0.10 Å, which is averaged out in the structure that is given."], "on_the_method": {"known_error": "We have no test on magnets or on bands as narrow as its electrons' and holes', whose masses depend strongly on the functional, and whose real carriers often hop as small polarons."}}, "run_times": {"this_property": ["r²SCAN single point with band energies, 5 runs (15 atoms, 144 k-points, spin-polarised): from 32 s (bands at 38 k-points) to 2.1 min (bands at 320 k-points) on 16 vCPUs (Intel Xeon), summing to 6.3 min.", "r²SCAN single point with band energies (15 atoms, 144 k-points, bands at 1 k-point, spin-polarised): 60 s on 4 vCPUs (AMD EPYC).", "BoltzTraP2, band interpolation and Boltzmann transport (15 atoms, 11 bands, 258 irreducible k-points): 9 s on 4 vCPUs (AMD EPYC).", "Together these used 1.8 vCPU-hours."]}}